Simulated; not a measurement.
{"fragment": "MoCl", "formula": "MoCl", "face": "Mo(321)", "about": "Part of a network of reactions for the thermal atomic layer deposition of Mo on itself. The slab was cut from the crystal at rev-vdW-DF2's lattice (a = 3.149 Å), and is 8.2 Å thick, with its lowest 45% of atoms held. It has narrow (110) terraces, between close-packed steps. In rev-vdW-DF2's tests of this slab with Cl, CO and an adatom, a finer k-mesh than the energies' moved an energy of adsorption by up to 0.02 eV (0.9%), a wider cell (where the site was the same) by 0.010 eV (0.5%), and more held layers by 0.007 eV (0.4%), where the percentages are of those energies' mean size.", "method": "Plane-wave PAW DFT. rev-vdW-DF2 made the structures and vibrations, from starts that learned potentials proposed, and r²SCAN+rVV10, optB88-vdW and RPBE are single points on those structures. optB88-vdW is close kin to rev-vdW-DF2, so their agreement shows little, and RPBE has no dispersion, so it binds large fragments too weakly. A star marks what is adsorbed. Each fragment is alone in its cell on a clean face, where a film that grows is crowded and rough. Energies are electronic, with no zero-point energy unless they say so. The slab is Mo66, with its lowest 30 atoms held, in a cell of 1.11 nm² by 22.5 Å, with a dipole correction. Its k-mesh is 2×2 shifted for structures and 3×3 for energies, which are extrapolated from a Gaussian smearing of 0.2 eV. Each energy had a search for lower electronic states. rev-vdW-DF2's also tested for a magnet, and the other methods have spin only where it found one. Free molecules and solids were relaxed in rev-vdW-DF2 too, in cells and meshes of their own, and each method has one cutoff for them and the slab. Atoms count as bonded within 1.22 times the sum of their covalent radii plus 0.1 Å, and hollows of different stacking aren't told apart. Wavenumbers are with the slab held still, so by the reduced mass the stretch of a bond to one of its atoms is too low, by up to about half where that atom is much the lighter.", "search": "The learned potential PET-MAD relaxed 40 starts, which were made by docking it at random sites. It then tried 16 changes to the lowest. Another learned potential relaxed 48 more starts. DFT relaxed 5 of the proposed structures.", "known_errors": ["Against 9 binding energies of H, O and small molecules on Ru, Rh and Ir, derived from measurements, the mean absolute error was 0.33 eV (29% of the mean size) in rev-vdW-DF2, 0.49 (43%) in r²SCAN+rVV10, 0.33 (29%) in optB88-vdW and 0.29 (25%) in RPBE. In rev-vdW-DF2, all of them were too strong. RPBE's error is mostly that of NH₃ and two alkanes, which it binds too weakly or not at all. In rev-vdW-DF2, 7 differences between them of over 0.2 eV (0.61 on average) were 25% off, and 100% had the right sign. So rev-vdW-DF2 missed our pass mark (0.2 eV and 25%, with differences under 50% off and 85% right in sign). Trends between faces are barely tested. No measured case had a halogen, a precursor or a large ligand, or was on Mo or a compound.", "In all 26 whole reactions that were checked against tabulated enthalpies (of metal halides, carbonyls and RuO₄), all four methods put the way from the gaseous precursor to the film too far uphill, by a mean 1.6 to 1.9 eV a molecule (47% to 57% of the mean size). Their spread doesn't show this error, and how it's shared among the steps is unknown.", "A random 75 early fragments were searched again, about three times as hard and from another seed. In rev-vdW-DF2 that found a state over 0.1 eV lower (3% of a mean formation energy) in 6 of them, by at most 0.8 eV. The larger ones among them had had about 50 to 65 starts on PET-MAD, where later ones have 112."], "first_starts_that_became_something_else_on_PET-MAD": {"Mo* + Cl*": 9}, "formation_energy_eV": {"reaction": "Mo(solid) + HCl(g) → MoCl* + 0.5 H2(g)", "rev-vdW-DF2": -1.83, "r²SCAN+rVV10": -2.0, "optB88-vdW": -1.88, "RPBE": -1.44, "range": "0.56 eV, 31% of their mean size (0.17 eV without RPBE)", "signs": "agree"}, "in_rev-vdW-DF2": {"bonded": "Mo to 6 Mo; Cl to 2 Mo", "bonds_to_the_slab_Å": {"Mo1–Mo(s)": [2.39, 2.61, 2.77, 2.85, 2.97, 2.98], "Cl2–Mo(s)": [2.54, 2.59]}, "own_bonds_Å": {"Mo1–Cl2": 2.6}, "bader_charge_e": -0.54, "bader_charges_e": {"Mo1": 0.09, "Cl2": -0.63}, "work_function_eV": {"clean": 4.45, "with_it": 4.46}, "d_band_centre_of_the_bonded_atoms_when_clean_eV": -0.2, "largest_move_of_a_slab_atom_Å": 0.1, "wavenumbers_cm-1": "93 100 131 138 211 248", "poses_and_their_eV_above_it_on_the_structures_mesh": [["Mo to 6 Mo; Cl to 2 Mo", 0.0], ["Mo to 6 Mo; Cl to 1 Mo", 0.14]], "structure_Å": "Mo1 0.00 0.00 0.69; Cl2 -1.59 -1.41 2.19; Mo(s) -0.85 0.12 -1.54; Mo(s) 1.18 -1.76 -1.39; Mo(s) 2.12 0.66 -0.68; Mo(s) 0.13 2.50 -0.68; Mo(s) -2.84 -0.63 0.06; Mo(s) -0.80 -2.58 0.08"}, "doubts": ["Some of these results are doubtful; see the notes after them."], "notes_on_the_results": {"doubts": ["In DFT 1 of its 5 starts didn't stay whole, and the lowest of those became Mo* + Cl*, so this minimum may be a high and short-lived one, whose energy is no guide to how strongly the face binds it."]}, "run_times": ["a search for a fragment's poses with the learned potential PET-MAD (68 atoms): 179 s on 16 vCPUs (AMD EPYC).", "relaxations with a learned potential, and not DFT (68 atoms): 4 s on one shared H100.", "rev-vdW-DF2 relaxation of a slab, 6 runs (66 to 68 atoms): 29 to 213 s each on 16 vCPUs (AMD EPYC, Intel Xeon).", "rev-vdW-DF2 single point on a slab, with a search for lower electronic states, 3 runs (66 to 68 atoms): 15 to 466 s each on 16 vCPUs (AMD EPYC).", "r²SCAN+rVV10 single point on a slab, with a search for lower electronic states, 2 runs (66 to 68 atoms): 109 to 168 s each on 16 vCPUs (AMD EPYC).", "optB88-vdW single point on a slab, with a search for lower electronic states, 2 runs (66 to 68 atoms): 31 to 72 s each on 16 vCPUs (AMD EPYC).", "RPBE single point on a slab, with a search for lower electronic states, 2 runs (66 to 68 atoms): 29 to 84 s each on 16 vCPUs (AMD EPYC).", "rev-vdW-DF2 force constants of an adsorbate by finite differences in the DFT code (68 atoms): 230 s on 16 vCPUs (AMD EPYC)."]}